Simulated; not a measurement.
{"material": "amorphous Co₇₈P₁₆Fe₆", "nominal_atomic_percent": {"Co": 78.0, "Fe": 6.0, "P": 16.0}, "how_its_cells_were_made": "The learned potential PET-OMat-S 1.0 cooled 4 melts of about 100 atoms (starting temperature 1600 to 1700 K) at 17 to 57 K/ps, with its pressure corrected to DFT's, to 45% of their starting temperature, and then to 300 K in a few ps. VASP, in r²SCAN at one k-point, with collinear spin from a ferromagnetic start, then relaxed each glass's atoms and volume at 0 K. So fast a quench leaves more disorder than a real glass has, and the composition may really crystallise or unmix.", "cell": "Number 2 of 4. One cell's values scatter about the glass's.", "atoms_in_the_cell": {"Co": 78, "Fe": 6, "P": 16}, "structure": {"method": "A learned potential's quench, relaxed in r²SCAN by VASP.", "cubic_cell_side_angstrom": 10.33, "positions_angstrom": {"Co": [[2.94, 5.39, 4.69], [2.77, 1.45, 8.17], [7.07, 9.69, 9.44], [4.61, 1.41, 6.55], [10.22, 0.76, 3.51], [6.89, 1.76, 8.34], [1.12, 5.22, 2.85], [2.31, 8.2, 0.88], [9.37, 2.39, 5.15], [2.16, 9.87, 3.18], [9.56, 1.68, 1.16], [4.35, 4.59, 0.61], [1.55, 1.94, 2.25], [0.63, 10.03, 1.11], [3.05, 0.38, 0.99], [7.01, 7.19, 4.13], [5.74, 6.53, 2.17], [7.7, 5.19, 3.04], [0.56, 8.28, 9.46], [9.24, 1.58, 7.42], [9.33, 10.19, 5.77], [7.08, 1.88, 2.27], [6.83, 9.46, 5.31], [4.36, 2.61, 2.35], [3.4, 6.05, 2.3], [4.14, 8.57, 2.18], [9.33, 5.9, 10.05], [8.95, 8.47, 7.97], [1.93, 5.81, 0.23], [8.27, 3.76, 0.87], [3.46, 2.49, 10.32], [5.73, 3.47, 6.18], [6.95, 7.41, 6.84], [6.35, 5.28, 7.93], [4.7, 5.82, 6.28], [9.6, 6.82, 3.57], [4.01, 5.46, 8.73], [1.16, 1.7, 10.12], [5.55, 0.37, 1.03], [5.67, 9.81, 7.43], [7.99, 7.21, 1.59], [2.63, 7.53, 8.63], [4.2, 6.92, 0.24], [4.24, 9.21, 9.8], [9.29, 4.78, 4.91], [0.49, 3.81, 0.78], [6.12, 8.23, 0.63], [0.79, 6.1, 5.25], [1.06, 1.55, 5.98], [0.85, 9.83, 7.4], [8.94, 7.52, 5.72], [0.21, 7.3, 1.32], [8.12, 3.64, 6.9], [4.66, 3.3, 8.38], [7.39, 7.1, 9.19], [7.34, 3.24, 4.32], [7.16, 5.4, 5.61], [5.37, 4.93, 3.92], [5.97, 2.81, 0.14], [6.5, 5.41, 0.13], [1.25, 3.4, 4.41], [8.62, 8.99, 3.74], [0.4, 4.05, 6.71], [1.97, 7.38, 3.41], [0.61, 8.64, 5.02], [0.63, 7.45, 7.16], [2.37, 5.66, 7.05], [7.2, 1.47, 6.0], [5.58, 1.46, 4.3], [2.98, 1.56, 4.38], [8.89, 5.88, 7.46], [4.84, 0.98, 9.15], [9.72, 3.69, 8.97], [4.27, 9.71, 4.84], [2.75, 7.68, 5.81], [4.49, 7.2, 4.12], [9.6, 3.25, 2.95], [2.04, 3.89, 8.9]], "Fe": [[6.25, 9.21, 2.99], [2.9, 3.37, 6.57], [3.38, 9.52, 7.45], [9.54, 0.26, 9.36], [5.15, 7.52, 8.44], [8.24, 9.91, 1.57]], "P": [[1.99, 9.94, 9.46], [0.25, 8.83, 2.86], [0.81, 2.26, 8.01], [0.66, 5.68, 8.59], [2.19, 10.08, 5.49], [2.51, 3.95, 1.69], [4.1, 3.35, 4.64], [9.5, 5.36, 1.85], [7.54, 1.29, 0.15], [5.01, 8.11, 6.1], [7.92, 0.78, 3.96], [7.83, 10.2, 7.4], [8.87, 8.38, 10.28], [6.2, 3.94, 2.04], [4.23, 0.42, 2.87], [7.48, 3.81, 9.07]]}}, "density": {"method": "The volume that VASP's r²SCAN gave after the learned potential's quench.", "known_error": "Against 31 measured amorphous metals it was 3% high on average, and its root-mean-square error in a change was 9%.", "g_per_cm3": 8.18}}